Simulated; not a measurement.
{"formula": "RbH2BrF8", "space_group": "C2/m", "property": "refractive index and optical absorption", "method": {"name": "r²SCAN by independent particles, moved to HSE06's gap, without excitons, local fields, phonons or spin–orbit coupling", "program": "dft", "known_error": "In our tests on 54 crystals with direct gaps over 1.2 eV, it missed the refractive index measured below the gap by 3% on average, while Abbe numbers were about a quarter too high, and absorption near the edge was often only half the measured."}, "notes": ["The onsets rest on HSE06's gap, which is too narrow in such halides, and leave out excitons, which lower a real edge and so take back part of that error. In our tests on five, that gap lay from 1.5 eV under the measured edge of absorption to 0.3 above it.", "Coordinates of k are in the reciprocal axes of the conventional cell.", "The remaining notes are on the crystal's structure and ground state.", "The gap of a halide in r²SCAN is typically 25 to 35% too narrow, by our tests."], "caution": "Some of these results are doubtful; see the notes after them.", "structure": {"cell": {"a": 8.747, "b": 5.475, "c": 7.897, "beta": 102.25}, "sites": [["Rb", "2a", 0, 0, 0], ["H", "4i", 0.2985, 0, 0.763], ["Br", "2c", 0, 0, 0.5], ["F", "4i", 0.2219, 0, 0.5534], ["F", "4i", 0.3182, 0, 0.8859], ["F", "8j", 0.0029, 0.2367, 0.6718]], "relaxed_in": "r²SCAN", "starting_structure": "a calculated one from the Alexandria database"}, "values": {"refractive_index_at_long_wavelengths": 1.58, "electronic_permittivity": 2.48, "refractive_index_at_589_nm": 1.61, "refractive_index_at_589_nm_by_polarisation": {"along b": 1.59, "at 13° from a": 1.61, "at 26° from c": 1.63}, "birefringence_at_long_wavelengths": 0.04, "birefringence_at_589_nm": 0.038, "abbe_number": 23, "onset_of_direct_absorption_at_1_per_μm_eV": 5.1, "onset_above_band_gap_eV": 0.04, "onset_of_direct_absorption_at_10_per_μm_eV": 5.1, "direct_absorption_at_589_nm_per_μm": 0, "efficiency_of_an_ideal_solar_cell_0.5_μm_thick_by_direct_absorption_percent": 0.0}, "ground_state": {"method": "r²SCAN", "program": "dft", "energy_above_hull_meV_per_atom": 39, "magnetic_order": "none"}, "notes_on_the_results": {"notes": ["Every transition is moved up by 0.93 eV, which makes the least direct gap 5.10 eV, as in HSE06. The band gap in HSE06 is 5.06 eV, and without phonons nothing is absorbed between the two.", "The transition across r²SCAN's least direct gap, at the zone-boundary point k = (0.5, 0.5, −0.5), is weak: its Kane energy 2|p|²/m is 0.89 eV, as a mean over polarisations. The first transition at that point whose mean Kane energy is 1 eV or more lies 0.21 eV higher. But absorption is strong just above that gap, so the transition across the least direct gap doesn't describe the edge.", "Some polarisation reaches 1 per μm at 5.10 eV, and at 5.18 eV all of them do, a spread of 0.08 eV. The first polarisation lies at 4° from a and the last perpendicular to the ab plane, 87° apart.", "Up to 12 eV, the mean ε₂, smoothed by 0.1 eV, has 6 peaks, of which the lowest in energy and the most prominent are 5.0 at 5.3 eV, 4.2 at 5.8 eV, 1.6 at 7.0 eV and 8.6 at 8.8 eV.", "Spin–orbit coupling, which is left out, narrows the least direct gap by 0.14 eV, and may move the onsets by as much."]}, "run_times": {"this_property": ["HSE06 single point with band energies (12 atoms, 30 k-points, bands at 5 k-points): 18 s on 16 vCPUs (Intel Xeon).", "r²SCAN single point with independent-particle optics (12 atoms, 96 k-points, 48-point k-mesh for the optics, 76 bands, k·p interpolation between the k-points): 34 s on 4 vCPUs (Intel Xeon).", "r²SCAN single point with independent-particle optics (12 atoms, 96 k-points, 1 k-point for the optics, 23 empty bands): 18 s on 4 vCPUs (Intel Xeon).", "Together these used 8.3 vCPU-minutes."]}}